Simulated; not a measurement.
{"formula": "Ag3MnBr2F6", "space_group": "C2/m", "property": "relaxed structure and formation energy", "method": {"name": "r²SCAN+U (U = 1.7 eV on Mn)", "program": "dft", "known_error": "On oxides and halides with a U in our tests, it missed measured formation enthalpies by 0.03 eV per atom and volumes by 1% on average. Its competing phases and elements may have used any of our builds. Put on one zero, their energies agreed within 0.13 meV per atom in nine of ten, but about one magnetic run in fifty ended in another state."}, "notes": ["A learned potential took the relaxation's first steps, and DFT finished it. No distortion of lower symmetry was looked for, except any that an order of spins or orbitals brings, so the crystal may be unstable against one.", "The hull is built from a list of measured and predicted phases of these elements, in the same method. Most of those were relaxed by a learned potential and then loosely by DFT, which in a few left the potential's cell as it was.", "The energies of the metals with a U, and of O₂, F₂ and Cl₂, each have a shift that is fitted to measured formation enthalpies.", "In our tests on fluorides of Cr and Co, the method favoured the metal's higher valence by about 0.2 eV per metal atom, which bears on the energy above the hull.", "The states at the Fermi level are averaged over about 0.1 eV.", "A label such as Ag1 counts that element's sites, in the structure's order.", "The formation energy is relative to fcc Ag, Mn's fitted energy, solid Br₂ and F₂'s fitted energy.", "Our list of phases has no other structure of this formula, so none was compared.", "r²SCAN+U can choose the wrong magnetic order, or give one to a crystal that really has none."], "caution": "Some of these results are doubtful; see the notes after them.", "structure": {"cell": {"a": 12.908, "b": 6.331, "c": 4.901, "beta": 91.59}, "sites": [["Ag", "2a", 0, 0, 0], ["Ag", "4f", 0.25, 0.25, 0.5], ["Mn", "2d", 0, 0.5, 0.5], ["Br", "4i", 0.1936, 0, 0.8842], ["F", "4i", 0.383, 0, 0.2886], ["F", "8j", 0.0588, 0.2932, 0.2951]], "relaxed_in": "r²SCAN+U (U = 1.7 eV on Mn)", "before_relaxation": {"source": "a calculated one from the Alexandria database", "space_group": "C2/m", "cell": {"a": 12.951, "b": 6.466, "c": 5.117, "beta": 90.42}, "sites": [["Ag", "2a", 0, 0, 0], ["Ag", "4f", 0.25, 0.25, 0.5], ["Mn", "2d", 0, 0.5, 0.5], ["Br", "4i", 0.1951, 0, 0.8713], ["F", "4i", 0.3814, 0, 0.2959], ["F", "8j", 0.0604, 0.2926, 0.2982]]}}, "values": {"formation_energy_eV_per_atom": -1.574, "energy_above_hull_meV_per_atom": 9, "band_gap_eV": 0.0, "states_at_fermi_level_per_eV_per_atom": 0.46, "unenhanced_sommerfeld_coefficient_mJ_per_K2_per_mol_of_atoms": 1.09, "density_g_per_cm3": 5.41, "volume_Å3_per_atom": 16.68, "magnetic_order": "ferromagnetic", "kind_of_order_is_decided_in_this_method": false, "net_moment_μB_per_formula_unit": 2.25, "dimensions_of_bonding": 3, "is_polar": false, "nearest_neighbours_Å": {"Mn–F": 1.81, "Ag–F": 2.46, "Ag–Br": 2.58}, "neighbours": {"Ag1": "4 F at 2.46 Å and 2 Br at 2.58 Å [AgF₄Br₂ octahedron, uneven bonds, angles 81 to 99°]", "Ag2": "4 F (2 at 2.57 and 2 at 2.65 Å), 2 Br at 2.58 Å and 2 Ag at 3.17 Å [2 more Br at 3.47 Å]", "Mn": "6 F (2 at 1.81 and 4 at 1.83 Å) [MnF₆ octahedron]", "Br": "3 Ag at 2.58 Å", "F1": "1 Mn at 1.81 Å and 2 Ag at 2.57 Å", "F2": "1 Mn at 1.83 Å and 2 Ag at 2.46 and 2.65 Å"}, "shortest_distances_of_other_pairs_Å": {"Ag–Mn": 3.59}, "lowest_mixture_of_other_formulas": [{"formula": "Ag2MnF6", "space_group": "P4_2/mnm", "share_of_atoms": 0.75, "formation_energy_eV_per_atom": -2.002, "structure_is_from": "OQMD"}, {"formula": "Ag2Br3", "space_group": "Cm", "share_of_atoms": 0.208, "formation_energy_eV_per_atom": -0.392, "structure_is_from": "Alexandria"}, {"formula": "Br2", "share_of_atoms": 0.042}], "energy_above_that_mixture_meV_per_atom": 9}, "notes_on_the_results": {"notes": ["Through its 2 Br and 4 F, Ag1 shares corners with 8 Ag (Ag–F/Br–Ag 114 to 117°) and 4 Mn. Through its 2 Br and 4 F, Ag2 shares edges with 2 Ag and 2 Mn, and corners with 4 Ag (Ag–F/Br–Ag 114 to 117°). Through its 6 F, Mn shares edges with 4 Ag, and corners with 4 Ag.", "The relaxed crystal is itself among the listed phases, one from Alexandria.", "The magnetic order is undecided, since the lowest states are too close to rank with confidence.", "Occupations of the d shells' natural orbitals, out of 1 for each spin, with U = 1.7 eV on Mn: Mn, majority 0.99 × 3, 0.42, 0.41 and minority 0.29 × 2, 0.13 × 2, 0.12.", "The electrons with a U may settle in several states, and this is the lowest that a search found in this cell.", "Its Fermi level lies about 0.5 eV below a gap of about 1.4 eV, with 1 hole between them for every 12 atoms.", "The crystal comes out as a metal with its U, which suits insulators: a U favours moments, and an order of charges or orbitals that would open a gap can be missed."]}, "run_times": {"relaxation_and_ground_state": ["The learned potential PET-OMat, first guess at the structure, which DFT may not use (12 atoms): 8 s on 4 vCPUs (Intel Xeon).", "r²SCAN+U single point, 24 runs (12 atoms): from 8 s (24 k-points, spin-polarised, light settings) to 20 s (90 k-points, spin-polarised, light settings) on 4 vCPUs (AMD EPYC), summing to 5.7 min.", "r²SCAN+U single point, 15 runs (spin-polarised): from 9 s (12 atoms, 128 k-points, light settings) to 94 s (24 atoms, 256 k-points) on 16 vCPUs (AMD EPYC), summing to 5.9 min.", "r²SCAN+U search for the lowest filling of the orbitals, 2 runs (12 atoms, 18 k-points, spin-polarised, light settings): 18 to 32 s each on 4 vCPUs (AMD EPYC).", "r²SCAN+U relaxation (12 atoms, 160 k-points, spin-polarised, 9 steps): 32 s on 16 vCPUs (AMD EPYC).", "r²SCAN+U single point with band energies, 2 runs (12 atoms, 512 k-points, spin-polarised): 31 s (bands at 32 k-points) and 42 s (bands at 316 k-points) on 16 vCPUs (AMD EPYC).", "Together these used 2.5 vCPU-hours."]}}